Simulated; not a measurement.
{"formula": "NaCl", "space_group": "Fm-3m", "property": "the optical frequencies, with the atoms that move in each", "method": {"name": "lattice dynamics at Γ, starting from the crystal as relaxed in LAK", "program": "VASP 6.6.1", "run_in": "LAK", "as_run": ["VASP calculated the vibrations at Γ from displacements in LAK, for the relaxed crystal."], "in_general": "The harmonic frequencies at the zone centre of the primitive cell are calculated in the ground state's own method and magnetic order, for a metal or an insulator. They leave out the longitudinal shift, anharmonicity and the rest of the zone, so they can't show that a crystal is stable. Against 15 or more crystals' measurements, r²SCAN's and HSE06's highest frequency was typically 2 or 3% off, more if soft. Our DFT code gives the force constants, or VASP the forces on displaced atoms, from which our own scripts take them. The scripts impose the crystal's symmetry and the acoustic sum rule, and find the modes."}, "notes": ["VASP calculated the vibrations at Γ from displacements in LAK, for the relaxed crystal."], "structure": {"cell": {"a": 5.553}, "sites": [["Na", "4a", 0, 0, 0], ["Cl", "4b", 0.5, 0.5, 0.5]], "relaxed_in": "LAK", "starting_structure": "a measured one from the Crystallography Open Database"}, "values": {"lowest_optical_vibration_at_Γ_in_cm⁻¹": 185, "highest_vibration_at_Γ_without_the_longitudinal_shift_in_cm⁻¹": 185}, "notes_on_the_results": {"notes": ["Optical vibrations at Γ in cm⁻¹: 185 (×3). Its kinetic energy is 61% Na and 39% Cl. In a polar crystal these are the transverse frequencies.", "Each element's frequency in cm⁻¹, if one of its atoms moved in every primitive cell, all in step, with the other atoms held, as a root mean square over sites and directions: Na 144 and Cl 116. That leaves out the forces between an atom and its own copies, the nearest 3.9 Å away, so an atom that moved alone could be far faster. The root mean square of all the frequencies at Γ, with the three acoustic ones as zero, is 131 cm⁻¹."]}, "run_times": {"this_calculation": ["VASP, LAK forces in one displaced cell for Γ phonons, 4 runs (2 atoms, 6×6×6 k-mesh): 18 to 49 s each on 16 vCPUs, summing to 1.9 min."]}}